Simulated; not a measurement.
{"formula": "C8H12Br4", "space_group": "P2_1/c", "property": "spin–orbit splittings at the band edges", "method": {"name": "r²SCAN with spin–orbit coupling", "program": "dft", "known_error": "In our tests on 11 semiconductors with no atom heavier than tellurium, r²SCAN's split-off energies were typically 5% under the measured ones (in Carrier and Wei, arXiv:cond-mat/0403409), while its gaps are usually too narrow, and its spin splittings have had only one test against measurement (Sakano et al., arXiv:1205.3005)."}, "notes": ["The bands, and so the gap, were made self-consistent with spin–orbit coupling, with no atom moved.", "The crystal has an inversion, which with time reversal keeps every level twofold, so no band's spins are split.", "Coordinates of k are in the reciprocal axes of the conventional cell.", "The remaining notes are on the crystal's structure and ground state.", "In a crystal of molecules, the gap in r²SCAN+rVV10 was typically 35 to 45% narrower than by G₀W₀ in our tests."], "structure": {"cell": {"a": 7.294, "b": 9.596, "c": 9.121, "beta": 118.08}, "sites": [["C", "4e", 0.0133, 0.0689, 0.409], ["C", "4e", 0.0565, 0.0326, 0.2683], ["C", "4e", 0.1708, 0.0037, 0.5779], ["C", "4e", 0.2982, 0.1058, 0.7122], ["H", "4e", 0.0052, 0.182, 0.418], ["H", "4e", 0.0532, 0.5785, 0.7431], ["H", "4e", 0.2045, 0.075, 0.2868], ["H", "4e", 0.2046, 0.1822, 0.7354], ["H", "4e", 0.2731, 0.5729, 0.0648], ["H", "4e", 0.4072, 0.0561, 0.8278], ["Br", "4e", 0.1542, 0.6163, 0.4419], ["Br", "4e", 0.4729, 0.2185, 0.6447]], "relaxed_in": "r²SCAN+rVV10", "starting_structure": "a measured one from the Crystallography Open Database"}, "values": {"r²SCAN_gap_without_the_coupling_eV": 4.93, "r²SCAN_gap_with_the_coupling_eV": 4.9, "valence_top_at": "near k = (0.4, 0, 0.04)", "conduction_bottom_at": "near k = (0.21, 0, −0.58)", "valence_spin_splitting_meV": 0, "valence_spin_splitting_coefficient_α_eV_Å": 0, "conduction_spin_splitting_meV": 0, "conduction_spin_splitting_coefficient_α_eV_Å": 0}, "ground_state": {"method": "r²SCAN+rVV10", "program": "dft", "energy_above_hull_meV_per_atom": 98, "magnetic_order": "none"}, "notes_on_the_results": {"notes": ["Without the coupling, neither edge is a threefold level that lies clear of the other bands, so no split-off energy is given."]}, "run_times": {"this_property": ["r²SCAN single point, 2 runs (48 atoms): 8 s (20 k-points) and 11 s (72 k-points) on 16 vCPUs (AMD EPYC).", "r²SCAN single point with band energies, 3 runs (48 atoms, 20 k-points): from 8 s (bands at 17 k-points) to 15 s (bands at 71 k-points) on 16 vCPUs (AMD EPYC), summing to 32 s.", "r²SCAN+SOC single point with band energies (48 atoms, 20 k-points, with a search for the band edges over many further k-points): 26 s on 16 vCPUs (AMD EPYC).", "Together these used 21 vCPU-minutes."]}}